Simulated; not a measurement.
{"formula": "CaBiS2Cl", "space_group": "C2/m", "property": "spin–orbit splittings at the band edges", "method": {"name": "r²SCAN with spin–orbit coupling", "program": "dft", "known_error": "In our tests on 11 semiconductors with no atom heavier than tellurium, r²SCAN's split-off energies were typically 5% under the measured ones (in Carrier and Wei, arXiv:cond-mat/0403409), while its gaps are usually too narrow, and its spin splittings have had only one test against measurement (Sakano et al., arXiv:1205.3005)."}, "notes": ["The bands, and so the gap, were made self-consistent with spin–orbit coupling, with no atom moved.", "The crystal has an inversion, which with time reversal keeps every level twofold, so no band's spins are split.", "Coordinates of k are in the reciprocal axes of the conventional cell.", "The remaining notes are on the crystal's structure and ground state.", "Without spin–orbit coupling, the gap in r²SCAN+rVV10 of a compound of Pb, Bi or Po can be far wider than the real one, as it is in PbTe and Bi₂Te₃.", "With spin–orbit coupling a gap in r²SCAN+rVV10 is usually too narrow, so it needn't be nearer the real one than the gap without."], "structure": {"cell": {"a": 13.199, "b": 3.992, "c": 9.893, "beta": 92.29}, "sites": [["Ca", "2a", 0, 0, 0], ["Ca", "2c", 0, 0, 0.5], ["Bi", "4i", 0.2748, 0, 0.3078], ["S", "4i", 0.0981, 0, 0.7522], ["S", "4i", 0.3566, 0, 0.552], ["Cl", "4i", 0.372, 0, 0.9123]], "relaxed_in": "r²SCAN+rVV10", "starting_structure": "a calculated one, made by putting other elements into a structure from the Materials Project or the Crystallography Open Database and relaxing it with the learned potential PET-OMat"}, "values": {"r²SCAN_gap_without_the_coupling_eV": 2.39, "r²SCAN_gap_with_the_coupling_eV": 1.88, "valence_top_at": "zone-boundary point k = (0, 0, 0.5)", "conduction_bottom_at": "zone-boundary point k = (1, 0, 0)", "valence_spin_splitting_meV": 0, "valence_spin_splitting_coefficient_α_eV_Å": 0, "conduction_spin_splitting_meV": 0, "conduction_spin_splitting_coefficient_α_eV_Å": 0}, "ground_state": {"method": "r²SCAN+rVV10", "program": "dft", "energy_above_hull_meV_per_atom": 21, "magnetic_order": "none"}, "notes_on_the_results": {"notes": ["Without the coupling, neither edge is a threefold level that lies clear of the other bands, so no split-off energy is given."]}, "run_times": {"this_property": ["r²SCAN single point, 2 runs (10 atoms): 15 s (160 k-points) and 17 s (40 k-points) on 4 vCPUs (Intel Xeon).", "r²SCAN single point with band energies (10 atoms, 40 k-points, bands at 98 k-points): 13 s on 16 vCPUs (Intel Xeon).", "r²SCAN single point with band energies (10 atoms, 40 k-points, bands at 35 k-points): 9 s on 4 vCPUs (Intel Xeon).", "r²SCAN+SOC single point with band energies (10 atoms, 40 k-points, with a search for the band edges over many further k-points): 11 s on 16 vCPUs (Intel Xeon).", "Together these used 9.1 vCPU-minutes."]}}